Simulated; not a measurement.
{"formula": "SrAu(SeO3)2", "space_group": "C2/c", "property": "band gap", "method": {"name": "HSE06, without phonons or spin–orbit coupling, but for the values that name the coupling", "program": "dft", "known_error": "We have no test on such magnets, and in our tests on 44 magnetic insulators of 3d metals HSE06 missed the measured gap by 0.7 eV on average."}, "notes": ["Whether the gap is direct is judged in the zone of the magnetic cell, which is twice as large as the crystal's primitive cell and folds its bands.", "That is with the moments along c, and is only an estimate, since a magnet's band edges may be other states in the two methods.", "The remaining notes are on the crystal's structure and ground state.", "r²SCAN can choose the wrong magnetic order, or give one to a crystal that really has none."], "values": {"band_gap_eV": 2.34, "gap_type": "indirect", "least_direct_gap_eV": 2.37, "band_gap_with_spin_orbit_eV": 2.3, "sizes_of_the_largest_moments_within_atomic_spheres_μB": {"Au": 0.51, "O": 0.11}}, "structure": {"cell": {"a": 7.992, "b": 5.337, "c": 15.568, "beta": 92.09}, "sites": [["Sr", "4e", 0, 0.0622, 0.25], ["Au", "4a", 0, 0, 0], ["Se", "8f", 0.1328, 0.4995, 0.1033], ["O", "8f", 0.0304, 0.2178, 0.6146], ["O", "8f", 0.0376, 0.2981, 0.4071], ["O", "8f", 0.1941, 0.4411, 0.2049]], "relaxed_in": "r²SCAN", "starting_structure": "a calculated one from the Open Quantum Materials Database"}, "ground_state": {"method": "r²SCAN", "program": "dft", "energy_above_hull_meV_per_atom": 89, "band_gap_eV": 1.06, "band_gap_with_spin_orbit_eV": 1.03, "magnetic_order": "antiferromagnetic"}, "notes_on_the_results": {"notes": ["The gap with spin–orbit coupling is HSE06's, less the 0.04 eV that the coupling takes from the gap in r²SCAN on this structure."]}, "run_times": {"this_property": ["HSE06 single point with band energies (40 atoms, 18 k-points, bands at 8 k-points, spin-polarised): 95 s on 32 vCPUs (AMD EPYC)."]}}